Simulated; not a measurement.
{"formula": "Sc6Ga2Sn", "space_group": "Immm", "property": "relaxed structure and formation energy", "method": {"name": "r²SCAN", "program": "dft", "known_error": "On alloys and other crystals with few anions or none in our tests, it missed measured formation enthalpies by 0.05 eV per atom and volumes by 1.5% on average. Its competing phases and elements may have used any of our builds. Put on one zero, their energies agreed within 0.13 meV per atom in nine of ten, but about one magnetic run in fifty ended in another state."}, "notes": ["A learned potential took the relaxation's first steps, and DFT finished it. No distortion of lower symmetry was looked for, except any that an order of spins or orbitals brings, so the crystal may be unstable against one.", "The values with spin–orbit coupling rest on a further run, with no atom moved and the spins started along c. All the others leave it out.", "The hull is built from a list of measured and predicted phases of these elements, in the same method. Most of those were relaxed by a learned potential and then loosely by DFT, which in a few left the potential's cell as it was.", "In our tests the cohesive energies of 22 transition metals missed by 0.4 eV per atom on average, and a compound carries its elements' errors in proportion.", "The states at the Fermi level are averaged over about 0.1 eV.", "A label such as Sc1 counts that element's sites, in the structure's order.", "The formation energy is relative to hcp Sc (ferromagnetic in r²SCAN, unlike the real metal; the moments lower that metal by about 40 meV per Sc atom), α-Ga and grey Sn.", "Our list of phases has no other structure of this formula, so none was compared.", "r²SCAN puts grey tin, the reference for Sn, about 0.1 eV per atom too far below white tin, the metal (against the real difference in Mehl et al., arXiv:2010.07168). So a metal's formation energy can be about 0.1 eV too high for each Sn atom, as our fit to measured intermetallics also finds, with a wide scatter. That changes its energy above the hull only where elemental Sn is a competing phase."], "caution": "Some of these results are doubtful; see the notes after them.", "structure": {"cell": {"a": 8.89, "b": 8.932, "c": 10.025}, "sites": [["Sc", "8l", 0, 0.2025, 0.1792], ["Sc", "8m", 0.2961, 0, 0.2441], ["Sc", "8n", 0.3109, 0.282, 0], ["Ga", "4e", 0.1515, 0, 0], ["Ga", "4i", 0, 0, 0.3771], ["Sn", "2b", 0, 0.5, 0.5], ["Sn", "2d", 0.5, 0, 0.5]], "relaxed_in": "r²SCAN", "before_relaxation": {"source": "a calculated one from the Alexandria database", "space_group": "Immm", "cell": {"a": 8.899, "b": 8.99, "c": 10.002}, "sites": [["Sc", "8l", 0, 0.2043, 0.1799], ["Sc", "8m", 0.2959, 0, 0.2441], ["Sc", "8n", 0.3133, 0.28, 0], ["Ga", "4e", 0.1512, 0, 0], ["Ga", "4i", 0, 0, 0.3758], ["Sn", "2b", 0, 0.5, 0.5], ["Sn", "2d", 0.5, 0, 0.5]]}}, "values": {"formation_energy_eV_per_atom": -0.543, "energy_above_hull_meV_per_atom": 42, "cohesive_energy_eV_per_atom": 4.22, "band_gap_eV": 0.0, "states_at_fermi_level_per_eV_per_atom": 0.84, "unenhanced_sommerfeld_coefficient_mJ_per_K2_per_mol_of_atoms": 1.98, "density_g_per_cm3": 4.4, "volume_Å3_per_atom": 22.11, "magnetic_order": "ferromagnetic", "kind_of_order_is_decided_in_this_method": true, "net_moment_μB_per_formula_unit": 1.73, "formation_energy_with_spin_orbit_eV_per_atom": -0.544, "band_gap_with_spin_orbit_eV": 0.0, "states_at_fermi_level_with_spin_orbit_per_eV_per_atom": 0.84, "dimensions_of_bonding": 3, "is_polar": false, "nearest_neighbours_Å": {"Ga–Ga": 2.46, "Sc–Ga": 2.69, "Sc–Sn": 3.03}, "neighbours": {"Sc1": "3 Ga (1 at 2.69 and 2 at 2.88 Å), 1 Sn at 3.21 Å and 10 Sc at 3.26 to 3.63 Å", "Sc2": "2 Ga at 2.76 and 2.95 Å, 2 Sn at 3.05 and 3.14 Å and 9 Sc at 3.26 to 3.62 Å", "Sc3": "3 Ga (2 at 2.85 and 1 at 2.89 Å), 2 Sn at 3.03 and 3.38 Å and 9 Sc at 3.36 to 3.63 Å", "Ga1": "1 Ga at 2.69 Å, 8 Sc (2 at 2.76, 4 at 2.88 and 2 at 2.89 Å) and 1 Sn at 3.10 Å", "Ga2": "1 Ga at 2.46 Å and 8 Sc (2 at 2.69, 4 at 2.85 and 2 at 2.95 Å)", "Sn1": "8 Sc (4 at 3.03 and 4 at 3.05 Å) and 2 Ga at 3.10 Å", "Sn2": "12 Sc (4 at 3.14, 4 at 3.21 and 4 at 3.38 Å) [icosahedron]"}, "lowest_mixture_of_other_formulas": [{"formula": "Sc5Ga2Sn", "space_group": "I4/mcm", "share_of_atoms": 0.444, "formation_energy_eV_per_atom": -0.655, "structure_is_from": "Alexandria"}, {"formula": "Sc2Ga", "space_group": "P6_3/mmc", "share_of_atoms": 0.333, "formation_energy_eV_per_atom": -0.543, "structure_is_by_analogy": true}, {"formula": "Sc3Sn", "space_group": "P6_3/mmc", "share_of_atoms": 0.222, "formation_energy_eV_per_atom": -0.509, "structure_is_from": "the Materials Project"}], "energy_above_that_mixture_meV_per_atom": 42}, "notes_on_the_results": {"notes": ["DFT often gives a metal weak moments that the real one lacks, so this one's may not be real."]}, "run_times": {"relaxation_and_ground_state": ["The learned potential PET-MAD, first guess at the structure, which DFT may not use (18 atoms): 12 s on 4 vCPUs (AMD EPYC).", "r²SCAN single point, 2 runs (18 atoms): 32 s (5×5×5 k-mesh, light settings) and 48 s (3×3×3 k-mesh, spin-polarised) on 4 vCPUs (Intel Xeon).", "r²SCAN single point, 9 runs: from 15 s (18 atoms, 6×6×6 k-mesh) to 4.2 min (36 atoms, 64 k-points, spin-polarised, light settings) on 16 vCPUs (Intel Xeon), summing to 16 min.", "r²SCAN relaxation, 2 runs (18 atoms): 28 s (108 k-points, 5 steps) and 80 s (96 k-points, spin-polarised, 6 steps) on 16 vCPUs (Intel Xeon).", "r²SCAN single point with band energies (18 atoms, 6×6×6 k-mesh, bands at 95 k-points, spin-polarised): 82 s on 16 vCPUs (Intel Xeon).", "r²SCAN single point with density of states (18 atoms, 4×4×4 k-mesh, 8×8×8 k-mesh for the density of states, spin-polarised): 71 s on 16 vCPUs (Intel Xeon).", "r²SCAN+SOC single point with density of states (18 atoms, 4×4×4 k-mesh, 8×8×8 k-mesh for the density of states): 3.6 min on 16 vCPUs (Intel Xeon).", "Together these used 6.5 vCPU-hours."]}}